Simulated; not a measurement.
{"formula": "SrV3O7", "space_group": "Pnma", "property": "surface energy and band edges", "of": {"face": "(1 0 0)", "termination": "Sr, with 2 O at 1.29 Å, O at 1.43 Å and 2 V at 2.87 Å beneath it as cut"}, "method": {"name": "r²SCAN+U (U = 1 eV on V) on a slab, with HSE06 for the band edges that are marked so", "program": "dft", "known_error": "Magnets with a gap are untested, and on ten faces of other crystals ionisation energies were on average 0.8 eV too low in r²SCAN and 0.4 eV off in HSE06, and up to 1.7 and 1.1 too low. No slab in those tests had a U."}, "notes": ["The slab was started in the crystal's magnetic order, and no other was tried at the face.", "The band edges are the crystal's own, and leave out the face's states in the gap.", "The moments are sizes, for each element's outermost atoms, however deep those lie. Each is within a sphere whose radius is about 0.4 of its atom's shortest bond, so a change in that bond at the face changes the value by that alone.", "The cut isn't flat, but goes round some atoms.", "The cut breaks 14.5 Sr–O (2.58 to 2.60 Å) bonds per nm², for the two new faces together.", "In the slab's middle, the orbitals that have a U started from the crystal's own filling. Near its faces they went on from a thinner slab's, which had started from that too. The free atoms were slightly shaken. The outer ions' other fillings weren't searched, and one may lie lower.", "The slab is bare and stoichiometric. A learned potential (PET-OMat) chose its cut and starting positions, from which r²SCAN+U relaxed it, with its middle held. A reconstruction may have been missed.", "The remaining notes are on the crystal's structure and ground state.", "r²SCAN+U can choose the wrong magnetic order, or give one to a crystal that really has none.", "A U can give moments to a compound with one d electron that really has none, as it does the metal SrVO₃, and VO₂, whose ions really pair."], "caution": "Some of these results are doubtful; see the notes after them.", "values": {"surface_energy_J_per_m2": 0.73, "ionisation_energy_eV": 3.13, "electron_affinity_eV": 0.89, "ionisation_energy_hse06_eV": 4.13, "electron_affinity_hse06_eV": 0.38, "gap_at_face_eV": 1.36, "filled_surface_states_above_valence_top_eV": 0.2, "empty_surface_states_below_conduction_bottom_eV": 0.68, "tensile_surface_stress_averaged_over_directions_N_per_m": -0.1, "outer_atoms_move_out_from_slab_middle_A": {"Sr": -0.66}, "moment_within_spheres_of_topmost_atoms_μB": {"V": 0.7}, "their_moment_within_spheres_in_the_crystal_μB": {"V": 0.69}}, "structure": {"cell": {"a": 10.928, "b": 10.469, "c": 5.28}, "sites": [["Sr", "4c", 0.0726, 0.25, 0.2201], ["V", "4c", 0.2929, 0.25, 0.7257], ["V", "8d", 0.1897, 0.5178, 0.7308], ["O", "4c", 0.4414, 0.25, 0.7173], ["O", "8d", 0.0457, 0.5518, 0.7413], ["O", "8d", 0.2272, 0.1201, 0.4919], ["O", "8d", 0.2314, 0.1203, 0.9649]], "relaxed_in": "r²SCAN+U (U = 1 eV on V)", "starting_structure": "a calculated one from the Materials Project", "slab": {"atoms": 88, "thickness_A": 21.9, "surface_cell": {"a": 5.28, "b": 10.47, "gamma": 90.0}}}, "ground_state": {"method": "r²SCAN+U", "program": "dft", "energy_above_hull_meV_per_atom": 10, "magnetic_order": "antiferromagnetic"}, "notes_on_the_results": {"notes": ["In HSE06 the crystal and the slab may have their open shells in different states, so its band edges are less sure.", "The surface stress isn't converged with thickness: a thinner slab gives -0.5 N/m.", "Another cut of this face gives 0.76 J/m²."]}, "run_times": {"this_property": ["The learned potential PET-OMat, first guess at the structure, which DFT may not use (44 atoms): 9 s on 4 vCPUs (AMD EPYC).", "The learned potential PET-OMat, screening and relaxations of candidate slabs, 4 runs: from 2.1 min (at most 96 atoms, 1 face) to 22 min (at most 200 atoms, 10 faces) on 16 vCPUs, summing to 34 min.", "r²SCAN+U relaxation in a fixed cell, 10 runs (spin-polarised): from 56 s (44 atoms, 8 k-points, cell with vacuum, 5 steps) to 9.8 min (132 atoms, 8 k-points, cell with vacuum, 8 steps) on 16 vCPUs (AMD EPYC), summing to 34 min.", "r²SCAN+U single point, 13 runs (spin-polarised): from 17 s (44 atoms, 24 k-points) to 3.6 min (132 atoms, 8 k-points, cell with vacuum) on 16 vCPUs (AMD EPYC), summing to 15 min.", "r²SCAN+U single point with band energies, 4 runs (spin-polarised): from 15 s (44 atoms, 12 k-points, bands at 1 k-point) to 9.7 min (132 atoms, 8 k-points, bands at 22 k-points, cell with vacuum) on 16 vCPUs (AMD EPYC), summing to 18 min.", "HSE06 single point with band energies (44 atoms, 12 k-points, bands at 2 k-points, spin-polarised): 77 s on 32 vCPUs (AMD EPYC).", "HSE06 single point, 2 runs (44 atoms, 6 k-points, spin-polarised, cell with vacuum): 36 to 56 min each on 16 vCPUs (AMD EPYC).", "HSE06 single point (88 atoms, 3 k-points, spin-polarised, cell with vacuum): 1.9 h on 32 vCPUs (AMD EPYC).", "Together these used 115 vCPU-hours.", "These runs were for 4 cuts of its faces together."]}}